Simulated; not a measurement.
{"formula": "Ce3Cd2As6", "space_group": "P-1", "property": "band gap", "method": {"name": "HSE06, without phonons or spin–orbit coupling", "program": "dft", "known_error": "In our tests HSE06 closed several narrow gaps, of up to 0.3 eV, and an optical one of 0.75 eV. A zero can also be false where the real crystal has a lower symmetry."}, "notes": ["The remaining notes are on the crystal's structure and ground state.", "r²SCAN leaves the 4f electron of trivalent Ce at the Fermi level, which can make an insulator a metal. A partly filled 4f shell has several states in r²SCAN, and a calculation can end in one that is up to 0.1 eV per atom above the lowest.", "r²SCAN can give a metal moments that are too large, or that the real one lacks, and can choose the wrong order."], "caution": "The crystal's structure or ground state is in some doubt; see the notes after the results.", "values": {"band_gap_eV": 0.0}, "structure": {"cell": {"a": 8.154, "b": 11.031, "c": 12.916, "alpha": 76.48, "beta": 71.67, "gamma": 79.36}, "sites": [["Ce", "2i", 0.0346, 0.2844, 0.0385], ["Ce", "2i", 0.1292, 0.7141, 0.6333], ["Ce", "2i", 0.2026, 0.2833, 0.703], ["Ce", "2i", 0.2972, 0.7159, 0.2976], ["Ce", "2i", 0.3704, 0.2862, 0.3672], ["Ce", "2i", 0.4655, 0.7152, 0.9616], ["Cd", "2i", 0.1756, 0.0011, 0.3965], ["Cd", "2i", 0.1785, 0.998, 0.8959], ["Cd", "2i", 0.3233, 0.9981, 0.6041], ["Cd", "2i", 0.3242, 0.0012, 0.1033], ["As", "2i", 0.0558, 0.1693, 0.5545], ["As", "2i", 0.0656, 0.4973, 0.8342], ["As", "2i", 0.0892, 0.5022, 0.3206], ["As", "2i", 0.1111, 0.8349, 0.1102], ["As", "2i", 0.2197, 0.1821, 0.2199], ["As", "2i", 0.2432, 0.5005, 0.0124], ["As", "2i", 0.2679, 0.5001, 0.5008], ["As", "2i", 0.2815, 0.8145, 0.7804], ["As", "2i", 0.3881, 0.1694, 0.889], ["As", "2i", 0.3972, 0.5029, 0.1658], ["As", "2i", 0.4221, 0.4983, 0.6546], ["As", "2i", 0.444, 0.8336, 0.4451]], "relaxed_in": "r²SCAN", "starting_structure": "a measured one from the Crystallography Open Database"}, "ground_state": {"method": "r²SCAN", "program": "dft", "energy_above_hull_meV_per_atom": 16, "band_gap_eV": 0.0, "magnetic_order": "ferromagnetic", "kind_of_order_is_decided_in_this_method": false}, "notes_on_the_results": {"notes": ["Neither spin has a gap at the Fermi level in HSE06.", "The remaining notes are on the crystal's structure and ground state.", "The crystal's relaxation began in space group C2/m with 22 atoms in the primitive cell, and didn't keep that symmetry.", "The magnetic order is undecided, since the lowest states are too close to rank with confidence."]}, "run_times": {"this_property": ["HSE06 single point with band energies, with its SCF unconverged, 2 runs (44 atoms, 6 k-points, bands at 3 k-points, spin-polarised): 7.2 to 13 min each on 32 vCPUs (AMD EPYC).", "PBEsol+U single point, with its SCF unconverged, 2 runs (44 atoms, 4 k-points, spin-polarised): 12 to 16 min each on 4 vCPUs (AMD EPYC).", "PBEsol+U single point (44 atoms, 4 k-points, spin-polarised): 65 min on 16 vCPUs (AMD EPYC).", "PBEsol+U search for the lowest filling of the orbitals, with its SCF unconverged (44 atoms, 4 k-points, spin-polarised, light settings): 21 min on 4 vCPUs (Intel Xeon).", "HSE06 single point with band energies (44 atoms, 6 k-points, bands at 3 k-points, spin-polarised): 3.7 h on 32 vCPUs (Intel Xeon).", "Together these used 150 vCPU-hours."]}}